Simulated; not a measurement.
{"formula": "Sc2MgPd4Al", "space_group": "P4/mmm", "property": "Bader charges", "method": {"name": "r²SCAN, with Bader's analysis of the density", "program": "our DFT code", "known_error": "In our tests on over 100 crystals, our DFT code's and VASP's mean charges of an element differed by 0.01 e in the median, and by about 0.3 e at most, in perchlorates, where our DFT code's match a calculation with all the electrons."}, "notes": ["A Bader charge is not an oxidation state: in a salt it's usually smaller, and in an alloy it also counts how the atoms share the space.", "Our own script averages the atoms' charges, and gives any maximum of the density on a bond between two like atoms of a non-metal or metalloid to those atoms.", "Electrons between the atoms, as in an electride, count as an atom's unless the density has a maximum there."], "structure": {"cell": {"a": 4.531, "c": 6.386}, "sites": [["Sc", "1a", 0, 0, 0], ["Sc", "1d", 0.5, 0.5, 0.5], ["Mg", "1b", 0, 0, 0.5], ["Pd", "4i", 0, 0.5, 0.2416], ["Al", "1c", 0.5, 0.5, 0]], "relaxed_in": "r²SCAN", "starting_structure": "a calculated one from the Open Quantum Materials Database"}, "values": {"mean_charges_e": {"Sc": 1.64, "Mg": 1.56, "Pd": -1.53, "Al": 1.29}, "mean_basin_volumes_Å3": {"Sc": 10.2, "Mg": 5.7, "Pd": 23.8, "Al": 9.8}}, "ground_state": {"method": "r²SCAN", "program": "our DFT code", "energy_above_hull_meV_per_atom": 3, "magnetic_order": "none"}, "run_times": {"this_property": ["Our DFT code, r²SCAN single point with Bader charges (8 atoms, 640 k-points): 22 s on 4 vCPUs (AMD EPYC)."]}}